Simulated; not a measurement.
{"formula": "PdAu2F8", "space_group": "P2_1/c", "property": "vacancy", "of": {"defect": "F vacancy", "site": ["F", "4e", 0.455, 0.7293, 0.182], "charge": 0}, "method": {"name": "r²SCAN supercell, relaxed in a fixed cell", "program": "dft", "known_error": "In 25 pure metals the vacancy's energy was 0.3 eV from the measured one on average and up to 1.1 eV off, and five vacancies other than O's in compounds with a gap were 0.2 to 1.1 eV too low; no alloy or metallic compound was checked, and of magnetic compounds only two oxides, whose O vacancies were 0.3 and 0.9 eV too high."}, "notes": ["It is in an antiferromagnetic supercell of 88 atoms that repeats every 11.1 Å.", "In the compound the chemical potential of F is at most its element's, and wherever it is lower, the vacancy costs less by as much.", "Only the neutral defect was calculated, though in a crystal with a gap a charged one may cost less.", "An element's sites are numbered in the order in which the structure lists them.", "The values leave out spin–orbit coupling.", "The remaining notes are on the crystal's structure and ground state.", "r²SCAN can choose the wrong magnetic order, or give one to a crystal that really has none."], "caution": "The crystal's structure or ground state is in some doubt; see the notes after the results.", "structure": {"cell": {"a": 5.193, "b": 10.935, "c": 7.656, "beta": 133.37}, "sites": [["Pd", "2a", 0, 0, 0], ["Au", "4e", 0.2522, 0.186, 0.5172], ["F", "4e", 0.0662, 0.6027, 0.2943], ["F", "4e", 0.0681, 0.1553, 0.857], ["F", "4e", 0.4424, 0.0284, 0.6785], ["F", "4e", 0.455, 0.7293, 0.182]], "relaxed_in": "r²SCAN", "starting_structure": "a measured one from the Crystallography Open Database"}, "values": {"formation_energy_with_its_atom_put_in_its_element_eV": 2.64, "the_same_with_no_atom_moved_eV": 2.91, "element_as": "F₂ molecules", "change_of_net_moment_muB": 1.0}, "ground_state": {"method": "r²SCAN", "program": "dft", "energy_above_hull_meV_per_atom": 0, "magnetic_order": "antiferromagnetic"}, "notes_on_the_results": {"notes": ["Of the sites that DFT relaxed, the cheapest is F4.", "Relaxing moves the nearest atom, Au, by 0.10 Å inwards.", "The crystal's gap in r²SCAN is 1.72 eV, and the vacancy leaves 2.0 electrons in it, about 0.3 eV above the valence band. Its empty levels lie down to about 0.2 eV under the conduction band, and further filled levels lie up to about 0.2 eV above the valence band.", "A learned potential (PET-OMat) gave DFT its first guesses, and found no other low minimum by pushing the atoms around this vacancy. Also relaxed: F2 from a pushed guess, 0.47 eV higher (its largest move is F's 1.12 Å, its shortest new contact is F–Pd at 2.20 Å and its highest filled level lies about 0.5 eV above the valence band); F3, 0.64 eV higher (its largest move is F's 0.70 Å and its shortest new contact is Au–Pd at 2.75 Å); F2 from its first guess, 0.65 eV higher (its largest move is F's 0.26 Å and its highest filled level lies about 0.5 eV above the valence band); F1 from its first guess, 0.72 eV higher; F1 from the undistorted crystal, 0.75 eV higher.", "The remaining notes are on the crystal's structure and ground state.", "Without a U, the gap in r²SCAN of a compound with moments on an open d shell can be several times too narrow."]}, "run_times": {"this_property": ["The learned potential PET-OMat, relaxations of a supercell with a vacancy (87 atoms, 4 defect positions): 2.3 min on 16 vCPUs (AMD EPYC).", "r²SCAN relaxation in a fixed cell, 8 runs (5 k-points, spin-polarised): from 67 s (88 atoms, 6 steps) to 2.8 min (87 atoms, 11 steps) on 16 vCPUs (AMD EPYC), summing to 13 min.", "r²SCAN single point, 6 runs (spin-polarised): from 23 s (22 atoms, 80 k-points) to 2.6 min (87 atoms, 20 k-points) on 16 vCPUs, summing to 5.8 min.", "r²SCAN single point (22 atoms, 20 k-points, spin-polarised): 22 s on 4 vCPUs (AMD EPYC).", "Together these used 5.7 vCPU-hours.", "Its runs, timed or not, include those on the perfect crystal, but not any shared ones behind its element's energy."]}}